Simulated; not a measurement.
{"compound": "Fe(C10H16NO)(C5H5)", "formula": "C15H21FeNO", "g_per_mol": 287.2, "ligands_with_charges_guessed_from_their_bond_lengths": {"C10H16NO": "CC([c-]1ccc(CO)c1)N(C)C, bound by 5 C", "C5H5": "c1cc[cH-]c1, bound by 5 C"}, "crystal": "The start is a measured structure (at 173 K, Steurer et al., 2007, doi:10.1021/om7003282; COD 4073442). As it's used here, it's in P2_12_12_1 and is made of molecules, with 4 C15H21FeNO in a primitive cell.", "method": "Plane-wave PAW DFT in VASP 6.6.1, at 520 eV, without spin–orbit coupling. rev-vdW-DF2 relaxed the crystal, with its cell and in its starting symmetry unless a mode at Γ proved clearly unstable, and the free molecule. r²SCAN-D4, r²SCAN+rVV10 and, in all but the dearest crystals, PBE0-D4 are single points on those structures. The compound is taken to stay this crystal and to evaporate whole: melting, other crystal forms, the loss of a ligand and decomposition weren't calculated, so a value doesn't show that it can be sublimed. Each molecule is in a cube that keeps it over 9 Å from its images, with a dipole correction. The crystal's k-mesh is 3×2×1 for its energies, in a primitive cell of 6.2×10.4×20.5 Å, and repeats over at least 10.5 Å for its relaxation. PBE0's exact exchange is cut off at 7 Å in both phases. No larger or smaller molecule was tried in the vapour. Its vibrations weren't calculated, so it has no vapour pressure, and the crystal's stability is untested.", "known_errors": ["In a check against measurements, rev-vdW-DF2 met our marks for enthalpies and temperatures, but missed our mark for changes between like compounds. They're mostly halides, carbonyls, cyclopentadienyls and β-diketonates, with no amide or alkoxide. Some vibrations, single points and gases' shapes were redone after its first scores.", "On 69 measured crystals the enthalpy's mean error was 13% in rev-vdW-DF2, 13% in r²SCAN-D4, 19% in r²SCAN+rVV10 and 11% in PBE0-D4, with biases of +8%, +3%, +17% and +3%. Part of that is the measurements', as two of one compound differ by 13% on average, in the 39 that have several. In rev-vdW-DF2 the change between 92 like pairs was off by 14 kJ/mol (81% of its mean size), with the right sign in 40 of the 53 changes of 10 kJ/mol or more.", "On 29, the kelvins at which a measured pressure is reached were off by 8%, 12%, 8% and 12%, in that order of methods, and the pressures by a mean 1.0, 1.6, 1.0 and 1.7 powers of ten. For the 16 metal-organics, hypothetical packings included, log10 of the calculated pressure over the measured one averaged +1.2, +1.9, +0.1 and +2.4, and 9 M(acac)3's entropies of sublimation were 12 to 20% too high, which r²SCAN+rVV10's high enthalpies offset.", "Hypothetical packings were off by 24% in 25 enthalpies and 15% in 6 temperatures, in rev-vdW-DF2. The worst temperature, ZrBr4's, was off by -44%.", "A second DFT program, our DFT code, repeated 44 early crystals' static energies on the same structures. It differed by a mean 1.5% in r²SCAN+rVV10, but was always lower in rev-vdW-DF2: by 4 to 7% for compounds with carbon, and by up to 18% for halides.", "In small crystals, 680 eV (six tested) or finer grids (five) moved the static energies by 0.6% at most. Another 3 Å on the least vacuum and the mesh's least repeat (eleven) moved them by up to 0.3%, or 2% in SbI3. A larger cell for the vibrations moved six crystals' entropies by up to 1.6%, and their lowest optical modes by up to 7%, but in 39 whose first cell had forces of over 0.04 eV/Å it moved the entropy by up to 6%, and in 17 of those a low mode by 10 to 58%. ", "For a random 30 early molecules of over 35 atoms, a longer search of the gas's shapes, from another seed, gained at most 0.6 kJ/mol (0.3% of the static energy). "], "spin": {"net_unpaired_electrons": "0", "about": "No other spin of the crystal's own molecule was calculated."}, "sublimation": [{"change": "Fe(C10H16NO)(C5H5), crystal → Fe(C10H16NO)(C5H5), gas", "static_energy_kJ_per_mol": {"rev-vdW-DF2": 142.4, "r²SCAN-D4": 130.3, "r²SCAN+rVV10": 149.2, "PBE0-D4": 123.2, "range": "26.0 kJ/mol, 19% of their mean size"}, "enthalpy_at_298_K_kJ_per_mol_guessed_as_2RT_less": {"rev-vdW-DF2": 137.4, "r²SCAN-D4": 125.3, "r²SCAN+rVV10": 144.2, "PBE0-D4": 118.2, "range": "26.0 kJ/mol, 20% of their mean size"}}], "parts_of_the_first_static_energy_kJ_per_mol": {"parting_the_rigid_molecules_in_rev-vdW-DF2": 149.0, "their_relaxing_in_the_gas_in_rev-vdW-DF2": -6.6, "the_D4_term_of_r²SCAN-D4": 66.7, "the_D4_term_of_PBE0-D4": 109.0}, "in_rev-vdW-DF2": {"mean_bonds_Å": {"measured": {"Fe–C": 2.045}, "relaxed_crystal": {"Fe–C": 2.035}, "gas": {"Fe–C": 2.034}}, "crystal": {"density_g_per_cm3": 1.451, "short_contacts_between_molecules_Å": {"N···H": 1.84, "C···H": 2.6, "O···N": 2.83}, "space_group": "P2_12_12_1", "hall_symbol": "P 2ac 2ab", "cell_Å_and_degrees": [6.177, 10.394, 20.473, 90.0, 90.0, 90.0], "fractional_sites": "Fe 0.6470 0.5043 0.4047; O 0.1555 0.1978 0.3992; N 0.6332 0.5232 0.1854; C 0.7568 0.4059 0.1716; C 0.4035 0.5019 0.1721; C 0.8989 0.6327 0.2570; C 0.2788 0.2991 0.4291; C 0.6705 0.5769 0.2525; C 0.5311 0.6579 0.4564; C 0.5824 0.5534 0.4993; C 0.7239 0.6921 0.4215; C 0.8075 0.5233 0.4910; C 0.8950 0.6088 0.4428; C 0.6696 0.3148 0.3816; C 0.7779 0.3917 0.3338; C 0.4195 0.4565 0.3375; C 0.4469 0.3548 0.3846; C 0.6244 0.4807 0.3061; H 0.2525 0.1411 0.3721; H 0.9305 0.4222 0.1801; H 0.7351 0.3808 0.1198; H 0.7041 0.3231 0.2020; H 0.3118 0.5905 0.1820; H 0.3346 0.4224 0.2021; H 0.3829 0.4769 0.1201; H 0.9281 0.7001 0.2166; H 0.9206 0.6827 0.3038; H 0.0225 0.5566 0.2544; H 0.3587 0.2649 0.4744; H 0.1606 0.3737 0.4432; H 0.5532 0.6570 0.2569; H 0.3735 0.7036 0.4512; H 0.4720 0.5024 0.5317; H 0.7369 0.7674 0.3848; H 0.8937 0.4464 0.5160; H 0.0612 0.6091 0.4250; H 0.7472 0.2420 0.4119; H 0.9496 0.3854 0.3223; H 0.2708 0.5106 0.3291"}, "gas": {"Fe(C10H16NO)(C5H5)": {"search": "The learned potential OrbMol-v2 relaxed 40 shaken starts, with any groups turned, and no other isomer tried. DFT relaxed the shape that it has in the crystal's start, and the potential's lowest. The first ended lower, by 1.0 kJ/mol. One ring was then turned halfway to its next atom and it was relaxed again, which gained under 0.3 kJ/mol, if anything.", "ligand_atoms_at_bonding_distance": "Fe has 10 C", "dipole_D": 1.66, "structure_Å": "Fe 0.955 0.468 -0.120; O -2.297 2.603 -2.174; N -2.194 -2.504 1.061; C -2.900 -1.758 2.095; C -2.973 -2.539 -0.168; C 0.071 -2.478 2.053; C -0.909 2.316 -1.894; C -0.787 -2.087 0.850; C 2.319 -0.141 -1.505; C 2.450 1.263 -1.253; C 2.515 -0.833 -0.265; C 2.728 1.439 0.142; C 2.767 0.144 0.753; C -0.485 1.695 0.612; C -0.432 0.482 1.370; C -0.863 -0.074 -0.832; C -0.745 1.356 -0.763; C -0.663 -0.626 0.481; H -2.734 2.807 -1.327; H -2.335 -1.772 3.037; H -3.871 -2.241 2.279; H -3.093 -0.697 1.818; H -2.438 -3.124 -0.932; H -3.191 -1.532 -0.587; H -3.937 -3.034 0.031; H -0.074 -3.545 2.278; H 1.134 -2.295 1.842; H -0.188 -1.902 2.953; H -0.357 3.252 -1.680; H -0.512 1.893 -2.829; H -0.441 -2.679 -0.018; H 2.088 -0.601 -2.464; H 2.338 2.058 -1.988; H 2.463 -1.911 -0.124; H 2.860 2.391 0.652; H 2.937 -0.060 1.808; H -0.315 2.701 0.996; H -0.214 0.411 2.434; H -1.035 -0.646 -1.743"}}}, "run_times": ["r²SCAN single point on a molecule, to choose its spin, in VASP (39 atoms): 95 s on 16 vCPUs (Intel Xeon).", "rev-vdW-DF2 relaxation of a crystal and its cell in VASP (156 atoms): 1,575 s on 16 vCPUs (AMD EPYC).", "single points on a crystal, up to r²SCAN+rVV10, in VASP (156 atoms): 844 s on 16 vCPUs (AMD EPYC).", "single points on a crystal, up to PBE0, in VASP (156 atoms): 5,832 s on 32 vCPUs (AMD EPYC).", "rev-vdW-DF2 single point on a molecule in its crystal's shape, in VASP (39 atoms): 214 s on 16 vCPUs (AMD EPYC).", "a search of a molecule's shapes, with the learned potential OrbMol-v2 (39 atoms): 130 s on 8 vCPUs (Intel Xeon).", "rev-vdW-DF2 relaxation of a molecule in VASP, 3 runs (39 atoms): 984 to 1,117 s each on 16 vCPUs (AMD EPYC, Intel Xeon).", "single points on a molecule, up to r²SCAN+rVV10, in VASP (39 atoms): 537 s on 16 vCPUs (AMD EPYC).", "single points on a molecule, up to PBE0, in VASP (39 atoms): 251 s on 16 vCPUs (AMD EPYC)."]}